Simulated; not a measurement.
{"formula": "K2BiSi3O9", "space_group": "R3", "property": "electric field gradients and quadrupole couplings", "method": {"name": "r²SCAN", "program": "dft", "known_error": "In our tests on 74 crystals, 83 quadrupole couplings of various elements lay typically 10% from the measured ones, and within 25% four times in five, though small ones can be far off."}, "notes": ["The gradients are for atoms at rest. Vzz is the tensor's principal value of largest size. A coupling is the size of eQVzz/h, for the isotope's tabulated quadrupole moment Q (Stone, IAEA, INDC(NDS)-0833, 2021, and for Bi arXiv:2503.19488). A site's number counts its element's sites in the structure's order. The gradients are calculated with harder PAW data than usual, which can change the gradients at elements other than Bi by about a tenth.", "Spin–orbit coupling is left out, which can move the gradients at and beside Bi. In our tests it moved some heavy elements' by next to nothing, and Bi's in Bi₂Se₃ by over half.", "The remaining notes are on the crystal's structure and ground state.", "The gap in r²SCAN is typically 20 to 30% too narrow, by our tests."], "values": {"sites": {"K1": {"Vzz_1e21_V_per_m2": -0.173, "asymmetry": 0.0, "isotope": "39K", "quadrupole_coupling_size_MHz": 0.252, "highest_NQR_line_MHz": 0.126}, "K2": {"Vzz_1e21_V_per_m2": -3.26, "asymmetry": 0.22, "isotope": "39K", "quadrupole_coupling_size_MHz": 4.75, "highest_NQR_line_MHz": 2.4}, "Bi1": {"Vzz_1e21_V_per_m2": 5.23, "asymmetry": 0.0, "Vzz_axis": "along c", "isotope": "209Bi", "quadrupole_coupling_size_MHz": 53.4, "highest_NQR_line_MHz": 8.9}, "Bi2": {"Vzz_1e21_V_per_m2": 6.02, "asymmetry": 0.0, "Vzz_axis": "along c", "isotope": "209Bi", "quadrupole_coupling_size_MHz": 61.4, "highest_NQR_line_MHz": 10.2}, "Si1": {"Vzz_1e21_V_per_m2": -2.71, "asymmetry": 0.09}, "Si2": {"Vzz_1e21_V_per_m2": -2.82, "asymmetry": 0.14}, "O1": {"Vzz_1e21_V_per_m2": 8.14, "asymmetry": 0.27, "isotope": "17O", "quadrupole_coupling_size_MHz": 5.04, "highest_NQR_line_MHz": 1.49}, "O2": {"Vzz_1e21_V_per_m2": 6.95, "asymmetry": 0.67, "isotope": "17O", "quadrupole_coupling_size_MHz": 4.3, "highest_NQR_line_MHz": 1.2}, "O3": {"Vzz_1e21_V_per_m2": 4.52, "asymmetry": 0.43, "isotope": "17O", "quadrupole_coupling_size_MHz": 2.8, "highest_NQR_line_MHz": 0.811}, "O4": {"Vzz_1e21_V_per_m2": 10.3, "asymmetry": 0.52, "isotope": "17O", "quadrupole_coupling_size_MHz": 6.4, "highest_NQR_line_MHz": 1.83}, "O5": {"Vzz_1e21_V_per_m2": 10.2, "asymmetry": 0.58, "isotope": "17O", "quadrupole_coupling_size_MHz": 6.32, "highest_NQR_line_MHz": 1.79}, "O6": {"Vzz_1e21_V_per_m2": 4.78, "asymmetry": 0.53, "isotope": "17O", "quadrupole_coupling_size_MHz": 2.96, "highest_NQR_line_MHz": 0.846}}}, "structure": {"cell": {"a": 10.536, "c": 14.801}, "sites": [["K", "3a", 0, 0, 0], ["K", "9b", 0.0159, 0.2234, 0.5121], ["Bi", "3a", 0, 0, 0.2611], ["Bi", "3a", 0, 0, 0.7295], ["Si", "9b", 0.0107, 0.6208, 0.0099], ["Si", "9b", 0.0105, 0.5419, 0.5132], ["O", "9b", 0.0078, 0.6675, 0.4484], ["O", "9b", 0.0421, 0.6057, 0.617], ["O", "9b", 0.0375, 0.1987, 0.8193], ["O", "9b", 0.0776, 0.8925, 0.3457], ["O", "9b", 0.1813, 0.0607, 0.1753], ["O", "9b", 0.1766, 0.7057, 0.3029]], "relaxed_in": "r²SCAN", "starting_structure": "a guess, made by putting other elements into another crystal's structure, and relaxing or resizing it with learned potentials"}, "ground_state": {"method": "r²SCAN", "program": "dft", "energy_above_hull_meV_per_atom": 0, "magnetic_order": "none"}, "notes_on_the_results": {"notes": ["By Löwdin's projections, Bi1's p orbital along the axis of Vzz holds 0.53 electrons, and the two across it 0.54 each on average; Bi2's p orbital along the axis of Vzz holds 0.48 electrons, and the two across it 0.49 each on average. These counts move charge from anions to cations, so they compare only between sites with like neighbours, and to about 0.03 electron. In our tests an imbalance of under 0.2 electron followed the gradient poorly."]}, "run_times": {"this_property": ["r²SCAN single point with electric field gradients (30 atoms, 100 k-points, 800 eV cutoff): 53 s on 16 vCPUs (Intel Xeon).", "r²SCAN single point (30 atoms, 100 k-points): 27 s on 16 vCPUs (Intel Xeon).", "Together these used 21 vCPU-minutes."]}}